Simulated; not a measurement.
{"material": "amorphous Ge₄₆Ga₁₂As₁₁Se₃₁", "nominal_atomic_percent": {"As": 11.0, "Ga": 12.0, "Ge": 46.0, "Se": 31.0}, "how_its_cells_were_made": "A learned potential (a NEP) cooled 6 melts of about 100 atoms (starting temperature 1200 K) at 0.7 K/ps, under 0.3 GPa, and another, PET-MAD, annealed them. VASP, in r²SCAN+rVV10 without spin, then relaxed each glass's atoms and volume at 0 K. The melts were cooled under a load, which was chosen to bring six trial glasses near their measured densities. So fast a quench leaves more disorder than a real glass has, and the composition may really crystallise or unmix.", "cell": "Number 1 of 6. One cell's values scatter about the glass's.", "atoms_in_the_cell": {"As": 11, "Ga": 11, "Ge": 45, "Se": 30}, "structure": {"method": "A learned potential's quench, last relaxed in r²SCAN+rVV10 by our DFT code.", "cubic_cell_side_angstrom": 13.349, "positions_angstrom": {"As": [[8.94, 11.74, 10.03], [4.35, 8.28, 12.53], [13.21, 11.99, 5.58], [6.85, 12.62, 9.08], [11.81, 2.09, 3.53], [8.46, 12.12, 2.32], [7.81, 3.72, 6.21], [8.7, 12.45, 13.24], [12.52, 11.51, 7.87], [10.69, 6.29, 4.4], [3.83, 2.9, 7.53]], "Ga": [[12.51, 3.28, 0.22], [1.17, 11.7, 11.47], [3.9, 3.73, 5.29], [1.07, 6.7, 1.21], [12.84, 0.48, 8.58], [11.82, 9.05, 12.53], [2.74, 8.12, 10.72], [12.69, 6.16, 9.99], [1.99, 4.52, 11.3], [3.38, 10.08, 0.61], [5.25, 12.3, 11.05]], "Ge": [[9.06, 7.84, 9.41], [4.59, 10.65, 2.71], [7.75, 8.64, 5.64], [9.67, 1.72, 8.56], [6.17, 3.4, 8.14], [12.64, 11.99, 1.43], [4.43, 13.06, 3.3], [8.31, 5.49, 9.77], [5.83, 5.47, 9.6], [0.43, 9.43, 4.07], [0.14, 0.87, 2.05], [3.12, 10.61, 8.35], [9.63, 8.95, 7.25], [10.04, 11.36, 7.81], [8.25, 9.98, 13.2], [11.32, 0.11, 4.87], [4.58, 9.39, 4.88], [7.91, 9.56, 10.75], [11.37, 7.31, 6.48], [2.14, 0.75, 3.56], [6.43, 0.19, 12.88], [5.12, 5.5, 0.5], [3.57, 12.87, 9.29], [7.81, 1.04, 3.1], [7.57, 1.2, 5.56], [6.97, 10.12, 2.06], [10.76, 11.81, 3.09], [9.78, 2.09, 2.12], [5.46, 4.15, 11.7], [9.54, 0.14, 6.6], [5.73, 1.09, 1.76], [10.76, 1.53, 13.27], [5.46, 9.82, 10.94], [9.1, 3.3, 12.78], [5.1, 6.76, 4.37], [7.36, 1.64, 9.48], [3.7, 0.53, 7.1], [11.69, 8.11, 3.03], [9.49, 4.1, 8.09], [12.7, 4.73, 4.21], [1.21, 6.42, 4.98], [5.49, 13.2, 5.57], [1.5, 0.46, 5.93], [7.08, 2.32, 11.82], [4.8, 3.39, 1.94]], "Se": [[7.7, 8.18, 3.26], [5.93, 4.01, 4.02], [11.69, 5.24, 7.81], [12.95, 4.12, 11.24], [3.56, 2.79, 11.09], [1.26, 9.86, 9.83], [10.1, 8.57, 0.74], [2.65, 5.23, 0.19], [9.57, 5.43, 11.77], [0.16, 2.15, 6.97], [0.66, 8.22, 12.78], [1.82, 6.21, 9.51], [2.58, 3.17, 3.27], [1.2, 1.96, 0.28], [3.31, 6.03, 6.13], [3.01, 12.2, 12.87], [10.7, 9.9, 4.44], [6.71, 6.65, 6.34], [6.32, 10.72, 6.04], [11.44, 8.29, 10.15], [0.29, 8.0, 6.68], [12.49, 5.34, 1.71], [2.21, 7.73, 3.07], [8.75, 4.23, 1.66], [11.23, 1.11, 10.22], [4.59, 8.76, 8.88], [1.26, 10.82, 2.15], [12.19, 11.55, 12.39], [1.41, 0.35, 10.14], [2.65, 10.47, 5.95]]}}, "density": {"method": "The volume that VASP's r²SCAN+rVV10 gave after the learned potential's quench.", "known_error": "It was about 4% under the measured density in 32 chalcogenide glasses and films.", "g_per_cm3": 5.05}, "thermal_conductivity": {"method": "Calculated by the harmonic theory of Allen and Feldman, in r²SCAN+rVV10 without spin, by our plane-wave PAW DFT code. That relaxed the cell's atoms again at its volume, to 0.003 eV/Å, and found its force constants by perturbation theory, at 420 eV and Γ. They were interpolated to 4×4×4 wavevectors. The long-ranged forces of the Born charges are left out in this cell, where the filled and empty levels at that k-point, which may be a defect's, lie within 0.5 eV, and the levels there are smeared by 0.05 eV. A mode's diffusivity sums its couplings to the others by the heat flux, and we gave that sum's delta function a Gaussian's standard deviation of 0.52 meV, which is four spacings of the lower half of the modes. The modes have Bose–Einstein statistics, and the structure is frozen at every temperature. Anharmonicity, the long free paths of sound waves, any electrons' heat and a film's interfaces are left out.", "known_error": "It usually reads low, and it failed its check on changes. For about 35 chalcogenide glasses and films at room temperature, it gave a median of about 0.75 of the measured value, and 0.6 to 1.15 for eight in ten. Most bulk selenides read about 0.7, as did Ge₂Sb₂Te₅, the best-measured film, while one laboratory's films and two Te-rich glasses mostly read high. It followed the changes among bulk Ge–Ga–Se glasses, but among like tellurides it did worse than assuming none. Other temperatures are unchecked, and many such glasses soften or crystallise below 600 K.", "at_300_k_w_per_m_k": 0.263, "along_x_y_and_z_at_300_k_w_per_m_k": [0.283, 0.232, 0.273], "by_temperature_w_per_m_k": {"100 K": 0.225, "150 K": 0.246, "200 K": 0.255, "250 K": 0.26, "300 K": 0.263, "400 K": 0.265, "500 K": 0.267, "600 K": 0.267}}, "run_times": ["r²SCAN+rVV10 relaxation, perturbation theory and Allen–Feldman sums in our DFT code (97 atoms): 2,556 s on 16 vCPUs (AMD EPYC)."]}